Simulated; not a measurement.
{"formula": "Nb6MnRu", "space_group": "I4/mmm", "property": "Mössbauer parameters", "of": {"nucleus": "99Ru"}, "method": {"name": "r²SCAN", "program": "dft", "known_error": "In our tests its isomer shifts missed 11 measured ones by 0.06 mm/s on average, of a range of 1.9."}, "notes": ["The parameters are for atoms at rest. Velocities are for the γ ray of 89.4 keV. The coupling is eQVzz, for the excited level's tabulated quadrupole moment Q of +231 mb (Stone, IAEA, INDC(NDS)-0833, 2021).", "The hyperfine field rests on the calculated magnetic order, leaves out its orbital and dipolar parts, which can be as large, and isn't given as a value. In our tests on two oxides, with parallel spins, it was 0.9 and 2.9 times the measured one.", "The isomer shift is against Ru metal, from the density at the nucleus by a straight line that is fitted to the measured shifts of 11 sites. Four of those are complex ions, which we calculated in salts of our own choice. We haven't compared this nucleus's calculated couplings with measured ones.", "The gradients are those of the magnetic state, whose order, uneven filling of the orbitals or slight distortion can give a site a gradient or an asymmetry that the structure's symmetry forbids.", "The remaining notes are on the crystal's structure and ground state.", "r²SCAN can give a metal moments that are too large, or that the real one lacks, and can choose the wrong order."], "structure": {"cell": {"a": 4.571, "c": 12.876}, "sites": [["Nb", "4e", 0, 0, 0.2468], ["Nb", "8g", 0, 0.5, 0.1219], ["Mn", "2a", 0, 0, 0], ["Ru", "2b", 0, 0, 0.5]], "relaxed_in": "r²SCAN", "starting_structure": "a calculated one from the Alexandria database"}, "values": {"sites": {"Ru": {"isomer_shift_mm_per_s": 0.15, "quadrupole_coupling_mm_per_s": -0.52, "Vzz_1e21_V_per_m2": -6.77, "asymmetry": 0, "Vzz_axis": "along c", "contact_hyperfine_field_T": null}}}, "ground_state": {"method": "r²SCAN", "program": "dft", "energy_above_hull_meV_per_atom": 55, "magnetic_order": "antiferromagnetic"}, "notes_on_the_results": {"notes": ["At Ru the calculation gives a contact hyperfine field of size 9.1 T.", "By Löwdin's projections, Ru's d orbitals hold 7.29 electrons, and dxy + dx²−y² − (dxz + dyz)/2 − dz² is −0.03, with z along the axis of Vzz. These counts move charge from anions to cations, so they compare only between sites with like neighbours, and to about 0.03 electron. A positive imbalance makes Vzz more positive, but uneven p orbitals, which aren't counted, often outweigh it."]}, "run_times": {"this_property": ["r²SCAN single point with electric field gradients, 2 runs (16 atoms, spin-polarised): 29 s (324 k-points) and 41 s (726 k-points) on 16 vCPUs (AMD EPYC).", "r²SCAN single point (16 atoms, 324 k-points, spin-polarised): 37 s on 16 vCPUs (AMD EPYC).", "Together these used 29 vCPU-minutes."]}}